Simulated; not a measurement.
{"formula": "TlAgBiBr5", "space_group": "C2/c", "property": "Bader charges", "method": {"name": "r²SCAN+rVV10, with Bader's analysis of the density", "program": "our DFT code", "known_error": "In our tests on over 100 crystals, our DFT code's and VASP's mean charges of an element differed by 0.01 e in the median, and by about 0.3 e at most, in perchlorates, where our DFT code's match a calculation with all the electrons."}, "notes": ["A Bader charge is not an oxidation state: in a salt it's usually smaller, and in an alloy it also counts how the atoms share the space.", "Our own script averages the atoms' charges, and gives any maximum of the density on a bond between two like atoms of a non-metal or metalloid to those atoms.", "The values leave out spin–orbit coupling.", "The remaining notes are on the crystal's structure and ground state.", "r²SCAN+rVV10 puts Cu's and Ag's filled d levels too high, so such a compound's gap is typically 1 to 2 eV too narrow, and can close.", "With spin–orbit coupling a gap in r²SCAN+rVV10 is usually too narrow, so it needn't be nearer the real one than the gap without."], "caution": "The crystal's structure or ground state is in some doubt; see the notes after the results.", "values": {"mean_charges_e": {"Tl": 0.71, "Ag": 0.5, "Bi": 1.53, "Br": -0.55}, "mean_basin_volumes_Å3": {"Tl": 32.3, "Ag": 23.7, "Bi": 22.2, "Br": 37.3}}, "structure": {"cell": {"a": 8.87, "b": 12.296, "c": 10.136, "beta": 106.61}, "sites": [["Tl", "4e", 0, 0.3845, 0.25], ["Ag", "4e", 0, 0.6591, 0.25], ["Bi", "4a", 0, 0, 0], ["Br", "4e", 0, 0.1095, 0.25], ["Br", "8f", 0.1406, 0.1971, 0.6219], ["Br", "8f", 0.1883, 0.4217, 0.9837]], "relaxed_in": "r²SCAN+rVV10", "starting_structure": "a calculated one from the Alexandria database"}, "ground_state": {"method": "r²SCAN+rVV10", "program": "our DFT code", "energy_above_hull_meV_per_atom": 52, "magnetic_order": "none"}, "notes_on_the_results": {"notes": ["The remaining notes are on the crystal's structure and ground state.", "The crystal's relaxation moved far from the starting structure."]}, "run_times": {"this_property": ["Our DFT code, r²SCAN+rVV10 single point with Bader charges (16 atoms, 84 k-points): 18 s on 16 vCPUs (Intel Xeon)."]}}